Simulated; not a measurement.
{"material": "amorphous SiO₂/largely crystalline HfO₂ with an oxide layer of Rb, at 10.9×10¹⁴ cations/cm²", "family": "thinner and thicker dipole layers between amorphous silica and largely crystalline hafnia", "design": {"dopant": "Rb", "codopant": null, "share": 50, "cations": 12}, "added_cations_1e14_per_cm2": {"Rb": 10.88}, "method": "Learned potentials made this structure. NEP89 quenched the two films, and PET-MAD relaxed them, and then, with every mass set to 25 u, melted the middle of the stack at 5000 K, held it at 3200 K for 4.5 ps, cooled it to 1400 K in 9 ps and then to 100 K, and relaxed it. r²SCAN at 500 eV (PAW, Γ point, dipole correction) then relaxed it for up to 12 steps, towards 0.12 eV/Å. Atoms tagged 0 stayed where the potentials put them, and those tagged 2 moved as one body. The undoped stacks' and crystalline oxides' values were calculated beforehand in the DFT code, with the same PAW files. A threshold shift is the vacuum step of a blank, which is the same stack with a layer of HfO₂, less this stack's. The blank's layer has as many cations as this one. What HSE06 adds to the blank is taken from a blank with eight. No cell was tested for whether bonds still join the silica to the hafnia.", "check_against_measurements": "At this dose the method failed its check. With La, Al and Y, mean shifts from the blank were 0.37 V off, where predicting no shift gives 0.29, though the three came out in the measured order. From the stack with no layer, which wasn't the check's zero, they were 0.20 V off. The measured values were interpolated or scaled from other doses, and the other elements and quantities are unchecked at this one. No measured shift was compared for Rb.", "limits": "There is no silicon channel, gate metal or fixed charge, and the layer was put at the interface by hand. The potentials have no explicit long-range electrostatics. PET-MAD's energies favour large dipoles more than r²SCAN's do, so it probably exaggerates differences between layers. The slab's free faces can set its gap. The melt's height is fixed by an assumed volume for each oxide, which the added thickness mostly repeats.", "note": "This is one small glass. Its step scatters from glass to glass by 0.6 to 1.2 V, depending on the layer, so only the mean of many is a prediction. A state's shares are as the DFT code divides it among the atoms, and another division would give other shares.", "zero_of_the_shifts": "The blank only adds HfO₂ to HfO₂, which should shift nothing, yet its vacuum step lies 0.41 ± 0.05 V from that of the stack with no layer, for an unknown cause. So the zero of these shifts is unsure by about that much, and those from the blank were mostly more negative than the measured ones.", "threshold_shift_of_all_cells_V": {"mean": -2.973, "standard_error": 0.124, "cells": 98, "mean_from_the_stack_with_no_layer": -2.576}, "r2SCAN": {"vacuum_step_hafnia_less_silica_eV": -0.189, "slab_gap_eV": 2.967, "highest_filled_state_shares": {"O": 0.92, "Si": 0.0, "Hf": 0.03, "Rb": 0.05}, "lowest_empty_state_shares": {"O": 0.48, "Si": 0.09, "Hf": 0.02, "Rb": 0.41}, "threshold_shift_V": -1.64, "largest_force_left_eV_per_angstrom": 1.713, "dopants": {"Rb": {"effective_coordination_number": 4.96, "oxygen_bond_angstrom": 2.853, "share_of_its_oxygens_on_Si": 0.66, "share_of_its_oxygens_on_Hf": 0.42}}, "Si_O_Si_bridges": 44, "oxygens_on_one_Si": 9, "O_O_bonds": 0}, "structure_from_the_learned_potentials": {"cell_angstrom": [10.5, 10.5, 31.0], "elements": "O Si O O O O Si O O O Si O O O Si O O Si O Si O Si O O O Si O Si Si O Si Si O O O O Si O O O O O Si O O O O O Si Si Si Si O O O O O O O O Si O O Si Si Si O O Si O Si O O Hf O Hf Hf Hf Hf O Hf O Hf Hf O O Hf O Hf O Hf O Hf O O Hf O O O Hf O Hf O O O O O O O O O O Hf O O O O O O O O O O O Hf Hf Hf O Hf O O Hf O O O O Hf O Hf O Hf O O O Rb O Rb Rb O Rb O Rb O Rb Rb O Rb Rb Rb O Rb Rb", "tags": "010100001001101001000101011101000010001111011110110101011011111010010011112211221221121212112222111112212221122121222111122212211112121112222121111111111111111111", "positions_angstrom": [[2.121, 7.28, 5.289], [6.543, 9.048, 9.926], [10.264, 1.556, 8.024], [3.96, 6.014, 18.038], [2.691, 8.242, 7.778], [8.355, 8.876, 6.843], [4.831, 10.38, 6.172], [0.05, 10.174, 6.063], [5.51, 1.097, 11.38], [6.27, 8.581, 8.411], [0.687, 0.964, 6.8], [2.803, 9.262, 11.055], [1.527, 4.686, 11.613], [10.127, 7.461, 5.66], [2.556, 7.707, 10.945], [0.096, 8.623, 8.076], [5.405, 4.219, 6.438], [4.602, 5.501, 10.12], [1.073, 3.748, 7.628], [0.381, 2.865, 8.783], [3.674, 9.359, 5.594], [8.529, 3.826, 10.622], [3.021, 3.514, 5.765], [7.382, 7.856, 10.701], [0.8, 4.905, 5.305], [2.539, 6.903, 17.993], [2.732, 2.468, 12.265], [9.036, 5.148, 13.331], [0.868, 6.426, 5.872], [3.678, 6.803, 10.222], [1.425, 3.586, 6.053], [3.498, 0.993, 8.395], [4.831, 1.484, 5.698], [4.603, 10.494, 7.765], [7.361, 10.454, 9.866], [6.742, 6.724, 6.681], [9.913, 8.779, 6.613], [4.023, 2.496, 7.997], [3.458, 0.809, 9.968], [10.474, 5.958, 13.258], [8.081, 0.772, 12.219], [9.047, 3.934, 12.17], [6.857, 8.356, 6.925], [3.786, 4.134, 10.458], [2.154, 7.122, 12.402], [8.01, 5.317, 10.24], [5.725, 5.737, 11.298], [1.055, 6.288, 7.491], [1.569, 5.655, 12.93], [7.251, 6.334, 11.239], [1.317, 7.613, 8.381], [2.72, 1.34, 13.517], [0.813, 2.128, 5.65], [3.418, 2.014, 14.79], [2.126, 0.716, 7.542], [8.75, 4.549, 14.756], [1.524, 2.648, 9.92], [6.137, 9.443, 5.929], [7.41, 2.666, 10.477], [1.257, 7.46, 9.969], [4.143, 10.442, 11.218], [9.668, 3.565, 9.528], [2.485, 8.043, 16.907], [5.452, 5.758, 7.052], [7.096, 1.127, 11.034], [3.242, 7.932, 6.26], [4.287, 6.706, 6.445], [5.222, 9.209, 10.834], [4.372, 2.923, 6.454], [5.309, 5.519, 8.658], [2.408, 3.448, 11.056], [7.878, 6.216, 12.743], [2.54, 9.769, 19.945], [6.347, 0.084, 17.196], [2.559, 3.377, 23.69], [4.309, 4.791, 24.176], [4.135, 5.614, 20.074], [9.524, 3.614, 21.52], [4.308, 10.039, 24.19], [6.063, 5.903, 23.896], [6.141, 8.372, 21.672], [9.558, 3.374, 23.694], [0.808, 4.789, 24.176], [2.522, 8.452, 21.518], [2.434, 4.571, 20.058], [2.558, 0.651, 23.894], [9.599, 8.432, 21.472], [4.308, 8.665, 25.661], [0.97, 0.642, 20.226], [7.805, 3.416, 25.649], [4.337, 0.329, 20.136], [7.78, 4.552, 22.105], [9.56, 2.123, 25.278], [2.558, 8.625, 23.706], [4.305, 3.419, 25.647], [0.81, 10.037, 24.19], [7.802, 7.409, 21.39], [0.86, 7.262, 21.698], [8.111, 2.402, 20.724], [0.653, 6.002, 19.995], [4.673, 0.664, 18.21], [7.811, 4.789, 24.18], [0.808, 6.223, 25.707], [9.874, 7.498, 19.681], [4.309, 0.98, 25.706], [6.056, 3.379, 23.692], [6.056, 8.627, 23.706], [4.288, 4.283, 21.933], [0.783, 4.666, 22.058], [0.809, 0.979, 25.708], [0.812, 3.418, 25.647], [7.718, 9.873, 22.106], [2.559, 7.37, 25.285], [5.776, 1.565, 20.909], [7.814, 6.223, 25.71], [9.558, 0.646, 23.898], [6.061, 0.652, 23.896], [2.536, 7.21, 19.686], [6.673, 1.385, 15.856], [7.863, 0.479, 18.408], [0.955, 9.776, 22.038], [9.56, 5.901, 23.892], [9.557, 8.623, 23.705], [4.309, 6.224, 25.705], [6.212, 3.462, 21.438], [7.807, 10.037, 24.192], [6.059, 2.127, 25.277], [1.199, 5.959, 17.991], [2.336, 3.324, 21.608], [6.085, 9.53, 20.005], [0.539, 2.209, 21.427], [2.56, 2.128, 25.276], [4.265, 9.72, 22.015], [2.558, 5.904, 23.891], [2.93, 1.734, 20.582], [4.513, 7.15, 21.331], [7.662, 0.482, 20.368], [7.809, 0.978, 25.711], [9.56, 7.37, 25.285], [0.809, 8.665, 25.661], [6.061, 7.372, 25.287], [6.473, 8.83, 16.445], [7.804, 8.663, 25.663], [1.278, 0.714, 13.826], [10.396, 10.282, 10.677], [3.734, 0.184, 12.821], [4.712, 3.23, 16.873], [6.365, 9.851, 13.762], [2.44, 5.258, 14.175], [5.46, 3.259, 13.204], [5.822, 4.558, 19.81], [1.228, 3.902, 16.05], [9.755, 4.599, 19.837], [8.79, 2.978, 17.769], [9.943, 9.231, 17.65], [9.576, 10.162, 20.335], [7.388, 6.833, 18.532], [2.483, 0.234, 16.691], [0.925, 8.586, 14.337], [0.615, 1.181, 18.452], [4.502, 7.058, 15.214], [9.227, 1.852, 14.246]]}, "structure_after_r2SCAN": {"cell_angstrom": [10.5, 10.5, 31.0], "elements": "O Si O O O O Si O O O Si O O O Si O O Si O Si O Si O O O Si O Si Si O Si Si O O O O Si O O O O O Si O O O O O Si Si Si Si O O O O O O O O Si O O Si Si Si O O Si O Si O O Hf O Hf Hf Hf Hf O Hf O Hf Hf O O Hf O Hf O Hf O Hf O O Hf O O O Hf O Hf O O O O O O O O O O Hf O O O O O O O O O O O Hf Hf Hf O Hf O O Hf O O O O Hf O Hf O Hf O O O Rb O Rb Rb O Rb O Rb O Rb Rb O Rb Rb Rb O Rb Rb", "tags": "010100001001101001000101011101000010001111011110110101011011111010010011112211221221121212112222111112212221122121222111122212211112121112222121111111111111111111", "positions_angstrom": [[2.121, 7.28, 5.289], [6.562, 9.024, 9.918], [10.264, 1.556, 8.024], [2.035, 6.888, 17.576], [2.691, 8.242, 7.778], [8.355, 8.876, 6.843], [4.831, 10.38, 6.172], [0.05, 10.174, 6.063], [5.521, 0.995, 11.4], [6.27, 8.581, 8.411], [0.687, 0.964, 6.8], [2.804, 9.161, 10.911], [1.574, 4.642, 11.728], [10.127, 7.461, 5.66], [2.473, 7.619, 10.934], [0.096, 8.623, 8.076], [5.405, 4.219, 6.438], [4.563, 5.442, 10.099], [1.073, 3.748, 7.628], [0.381, 2.865, 8.783], [3.674, 9.359, 5.594], [8.492, 3.79, 10.576], [3.021, 3.514, 5.765], [7.396, 7.802, 10.625], [0.8, 4.905, 5.305], [0.684, 7.871, 17.547], [2.792, 2.405, 12.284], [8.922, 5.155, 13.248], [0.868, 6.426, 5.872], [3.554, 6.667, 10.221], [1.425, 3.586, 6.053], [3.498, 0.993, 8.395], [4.831, 1.484, 5.698], [4.603, 10.494, 7.765], [7.366, 10.427, 9.85], [6.742, 6.724, 6.681], [9.913, 8.779, 6.613], [4.023, 2.496, 7.997], [3.448, 0.789, 9.958], [10.34, 5.961, 13.205], [8.087, 0.643, 12.24], [9.021, 3.939, 12.114], [6.857, 8.356, 6.925], [3.782, 4.058, 10.451], [2.036, 7.14, 12.448], [7.923, 5.251, 10.161], [5.674, 5.73, 11.272], [1.055, 6.288, 7.491], [1.455, 5.665, 13.007], [7.202, 6.298, 11.154], [1.317, 7.613, 8.381], [2.636, 1.151, 13.393], [0.813, 2.128, 5.65], [3.244, 1.565, 14.811], [2.126, 0.716, 7.542], [8.548, 4.606, 14.655], [1.514, 2.67, 9.94], [6.137, 9.443, 5.929], [7.433, 2.572, 10.49], [1.171, 7.395, 9.965], [4.133, 10.353, 11.153], [9.658, 3.566, 9.504], [0.732, 8.914, 16.351], [5.452, 5.758, 7.052], [7.108, 1.047, 11.065], [3.242, 7.932, 6.26], [4.287, 6.706, 6.445], [5.227, 9.128, 10.81], [4.372, 2.923, 6.454], [5.309, 5.519, 8.658], [2.416, 3.402, 11.111], [7.836, 6.249, 12.649], [0.696, 10.794, 19.397], [4.651, 1.07, 16.437], [0.666, 4.414, 23.193], [2.416, 5.828, 23.679], [2.261, 6.592, 19.634], [7.619, 4.668, 21.007], [2.416, 11.075, 23.693], [4.17, 6.94, 23.399], [4.255, 9.383, 21.195], [7.664, 4.41, 23.197], [-1.084, 5.825, 23.679], [0.665, 9.523, 21.025], [0.523, 5.586, 19.562], [0.665, 1.688, 23.397], [7.716, 9.532, 20.984], [2.414, 9.701, 25.164], [-0.876, 1.671, 19.7], [5.912, 4.452, 25.152], [2.511, 1.359, 19.576], [5.886, 5.606, 21.608], [7.666, 3.159, 24.781], [0.665, 9.662, 23.209], [2.412, 4.456, 25.15], [-1.083, 11.073, 23.693], [5.945, 8.453, 20.945], [-1.004, 8.33, 21.242], [6.206, 3.43, 20.287], [-1.232, 7.061, 19.594], [3.033, 1.733, 17.698], [5.918, 5.826, 23.682], [-1.085, 7.26, 25.21], [8.021, 8.572, 19.225], [2.416, 2.017, 25.209], [4.163, 4.415, 23.195], [4.163, 9.663, 23.209], [2.386, 5.306, 21.431], [-1.112, 5.718, 21.549], [-1.084, 2.015, 25.211], [-1.082, 4.454, 25.15], [5.866, 10.898, 21.621], [0.666, 8.406, 24.788], [3.884, 2.58, 20.456], [5.921, 7.259, 25.213], [7.666, 1.682, 23.402], [4.168, 1.688, 23.399], [0.7, 8.221, 19.209], [5.886, 2.104, 15.254], [5.891, 1.475, 17.959], [-0.901, 10.847, 21.519], [7.667, 6.938, 23.395], [7.664, 9.659, 23.208], [2.416, 7.261, 25.208], [4.337, 4.465, 20.965], [5.914, 11.073, 23.695], [4.166, 3.163, 24.78], [-0.739, 7.069, 17.561], [0.437, 4.334, 21.108], [4.178, 10.546, 19.583], [-1.359, 3.281, 20.843], [0.667, 3.164, 24.778], [2.366, 10.748, 21.523], [0.664, 6.94, 23.394], [1.053, 2.747, 20.096], [2.654, 8.143, 20.856], [5.742, 1.511, 19.88], [5.916, 2.014, 25.214], [7.667, 8.406, 24.788], [-1.084, 9.701, 25.164], [4.168, 8.409, 24.79], [5.032, 9.69, 16.168], [5.911, 9.7, 25.166], [1.137, 0.644, 13.368], [10.611, 10.466, 10.596], [3.662, 0.045, 12.717], [3.371, 4.327, 16.264], [6.153, 9.773, 13.642], [2.146, 5.306, 14.396], [5.295, 3.308, 13.161], [3.935, 5.532, 19.323], [0.047, 4.814, 16.574], [7.841, 5.685, 19.341], [7.189, 3.694, 17.078], [7.963, 10.26, 17.141], [7.709, 11.248, 19.832], [5.73, 7.54, 18.26], [0.836, 0.977, 16.37], [-0.36, 8.79, 13.71], [-1.121, 2.183, 17.875], [3.134, 8.18, 15.058], [9.177, 1.997, 14.177]]}, "run_times": ["melt and quench of 2 cells with the learned potential PET-MAD, 64 runs (162 atoms): 3,650 to 7,437 s each on 4 vCPUs (AMD EPYC).", "r²SCAN relaxation, 106 runs (162 atoms): 187 to 972 s each on 16 vCPUs (AMD EPYC, Intel Xeon).", "HSE06 single point, 4 runs (162 atoms): 448 to 1,031 s each on 16 vCPUs (AMD EPYC, Intel Xeon).", "r²SCAN relaxation (162 atoms): 435 s on 16 vCPUs (AMD EPYC)."]}